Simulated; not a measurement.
{"formula": "NpSe2S", "space_group": "P2_1/m", "property": "magnetic ground state among collinear orders", "method": {"name": "r²SCAN+rVV10", "program": "dft", "known_error": "On compounds of Ce, Yb and the actinides in our tests, it told rightly whether a magnet has a net moment or is an antiferromagnet in 29 of 41, and gave moments to 30 of 43 that have no magnetic order."}, "notes": ["The moments are spins alone, and a site's is that within a sphere whose radius is about 0.4 of its atom's shortest bond.", "A label such as Se1 counts that element's sites, in the structure's order.", "The values with spin–orbit coupling rest on a further run, with no atom moved and the spins started along c. All the others leave it out. A small change in an actinide's spin doesn't show that the coupling matters little.", "A partly filled 5f shell has several states in r²SCAN, and a calculation can end in one that is up to 0.1 eV per atom above the lowest, with another gap and another ranking of the magnetic orders.", "The moments on neptunium are the spins alone, without the orbital moment, which opposes the spin and is usually as large or larger. The real moments on neptunium, and their order, may be quite different, or they may vanish.", "r²SCAN puts the filled 5f levels of neptunium too high and the empty ones too low, so the real gap may be much wider than r²SCAN's.", "With spin–orbit coupling a gap in r²SCAN+rVV10 is usually too narrow, so it needn't be nearer the real one than the gap without."], "caution": "Some of these results are doubtful; see the notes after them.", "values": {"magnetic_order": "antiferromagnetic", "kind_of_order_is_decided_in_this_method": false, "net_moment_μB_per_formula_unit": 0.0, "site_moments_μB": {"Np": [3.01, -3.01], "Se1": [0.05, -0.05], "Se2": [0.05, -0.05], "S": [0.08, -0.08]}, "with_spin_orbit": {"sizes_of_spin_moments_μB": {"Np": 2.84}}, "without_it_on_the_same_k_points": {"sizes_of_spin_moments_μB": {"Np": 3.01}}, "list_of_orders": [{"order": "the ground state's order (spins opposed in none of the Np–Np pairs at 4.06 Å, none at 4.33 Å, none at 5.44 Å and all at 7.06 Å)", "energy_meV_per_magnetic_atom": -0.7}, {"order": "parallel spins", "energy_meV_per_magnetic_atom": 0}, {"order": "spins opposed in none of the Np–Np pairs at 4.06 Å, half at 4.33 Å, all at 5.44 Å and all at 7.06 Å", "energy_meV_per_magnetic_atom": 7.9}, {"order": "spins opposed in none of the Np–Np pairs at 4.06 Å, half at 4.33 Å, all at 5.44 Å and none at 7.06 Å", "energy_meV_per_magnetic_atom": 8.1}]}, "structure": {"cell": {"a": 5.441, "b": 4.057, "c": 9.344, "beta": 97.33}, "sites": [["Np", "2e", 0.2186, 0.25, 0.3551], ["Se", "2e", 0.0467, 0.25, 0.8239], ["Se", "2e", 0.6222, 0.25, 0.8396], ["S", "2e", 0.7359, 0.25, 0.4446]], "relaxed_in": "r²SCAN+rVV10", "starting_structure": "a guess, made by putting other elements into another crystal's structure, and relaxing or resizing it with learned potentials"}, "ground_state": {"method": "r²SCAN+rVV10", "program": "dft", "energy_above_hull_meV_per_atom": 1}, "notes_on_the_results": {"notes": ["By their coarse meshes of k-points, the list's energies can be several meV off.", "The magnetic order is undecided, since the lowest states are too close to rank with confidence. One of them has a net moment of 3.0 μB per formula unit, and the values are for another. Spins are parallel out to 6.79 Å, and opposed in all of the Np–Np pairs at 7.06 Å and in none at 7.19 Å. The spins form (001) layers 2.7 to 6.6 Å apart, two up and two down. The pairs that S bridges at over 140° are Np–S–Np at 5.44 Å (146°), all parallel.", "This is the lowest state found from 11 collinear starts. The list's distances and energies, per Np, are from rougher runs with fewer k-points, on the structure relaxed from parallel spins. With the full k-points, and relaxed only where that promised a gain, this state lies 0.8 meV per Np below parallel spins. Relaxing this order promised next to no gain, so its structure is the one to which the parallel start relaxed. The list leaves out further states, from +8.4 up."]}}